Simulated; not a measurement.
{"formula": "SrCuGe", "space_group": "Imm2", "property": "electric field gradients and quadrupole couplings", "method": {"name": "r²SCAN", "program": "dft", "known_error": "In our tests on 74 crystals, 83 quadrupole couplings of various elements lay typically 10% from the measured ones, and within 25% four times in five, though small ones can be far off."}, "notes": ["The gradients are for atoms at rest. Vzz is the tensor's principal value of largest size. A coupling is the size of eQVzz/h, for the isotope's tabulated quadrupole moment Q (Stone, IAEA, INDC(NDS)-0833, 2021). A site's number counts its element's sites in the structure's order."], "caution": "Some of these results are doubtful; see the notes after them.", "values": {"sites": {"Sr1": {"Vzz_1e21_V_per_m2": 2.17, "asymmetry": 0.12, "isotope": "87Sr", "quadrupole_coupling_size_MHz": 16.0, "highest_NQR_line_MHz": 2.67}, "Sr2": {"Vzz_1e21_V_per_m2": -2.79, "asymmetry": 0.53, "isotope": "87Sr", "quadrupole_coupling_size_MHz": 20.6, "highest_NQR_line_MHz": 3.35}, "Cu": {"Vzz_1e21_V_per_m2": 10.5, "asymmetry": 0.11, "Vzz_axis": "at 87° to its shortest bond (to Ge)", "isotope": "63Cu", "quadrupole_coupling_size_MHz": 55.9, "highest_NQR_line_MHz": 28.0}, "Ge": {"Vzz_1e21_V_per_m2": 14.0, "asymmetry": 0.03, "isotope": "73Ge", "quadrupole_coupling_size_MHz": 66.2, "highest_NQR_line_MHz": 11.0}}}, "structure": {"cell": {"a": 4.466, "b": 7.613, "c": 7.689}, "sites": [["Sr", "2a", 0, 0, 0], ["Sr", "2b", 0, 0.5, 0.064], ["Cu", "4d", 0, 0.2228, 0.3657], ["Ge", "4d", 0, 0.3005, 0.7007]], "relaxed_in": "r²SCAN", "starting_structure": "a calculated one from the Alexandria database"}, "ground_state": {"method": "r²SCAN", "program": "dft", "energy_above_hull_meV_per_atom": 70, "magnetic_order": "none"}, "notes_on_the_results": {"notes": ["Among the atoms of Cu, Vzz lies along 2 different directions.", "By Löwdin's projections, Cu's d orbitals hold 9.75 electrons, and dxy + dx²−y² − (dxz + dyz)/2 − dz² is −0.02, with z along the axis of Vzz. These counts move charge from anions to cations, so they compare only between sites with like neighbours, and to about 0.03 electron. A positive imbalance makes Vzz more positive, but uneven p orbitals, which aren't counted, often outweigh it.", "At Sr1, Sr2 and Ge, a coarser mesh of k-points may change the gradient by up to a quarter, or by 0.04 × 10²¹ V/m² where it is small.", "The remaining notes are on the crystal's structure and ground state.", "Another structure of this formula, one built by analogy with a form of SrCuSi, in space group P6_3/mmc, lies 53 meV per atom below the crystal."]}, "run_times": {"this_property": ["r²SCAN single point with electric field gradients (6 atoms, 3,072 k-points): 36 s on 16 vCPUs (Intel Xeon).", "r²SCAN single point with electric field gradients (6 atoms, 1,440 k-points): 79 s on 4 vCPUs (Intel Xeon).", "r²SCAN single point (6 atoms, 768 k-points): 65 s on 4 vCPUs (Intel Xeon).", "Together these used 19 vCPU-minutes."]}}